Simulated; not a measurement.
{"formula": "SrP2", "space_group": "P2_1/c", "property": "point defect", "of": {"defect": "As on P's site", "site": ["P", "4e", 0.4309, 0.6017, 0.2831]}, "method": {"name": "r²SCAN supercell at one k-point, searched from several starting structures in PBEsol, corrected for its size, and set against HSE06's band edges", "program": "VASP 6.6.1, with our DFT code for the band edges and the permittivity, and pydefect 0.10.1 for the correction", "known_error": "This sort of defect wasn't checked systematically, but donors' levels deeper than 0.1 eV were 0.4 eV from measured ones on average, and anion vacancies' 0.6 eV; formation energies were 0.5 eV off for Schottky and Frenkel pairs, nearly all in halides, and a like calculation of neutral oxygen vacancies was 0.8 eV off."}, "notes": ["An electron that might trap itself beside it wasn't sought. Only the nearest neighbours are listed, so longer bonds may be left out."], "structure": {"cell": {"a": 6.152, "b": 11.947, "c": 7.499, "beta": 126.8}, "sites": [["Sr", "2a", 0, 0, 0], ["Sr", "4e", 0.2907, 0.1667, 0.6869], ["P", "4e", 0.1609, 0.6932, 0.3326], ["P", "4e", 0.2912, 0.6319, 0.9345], ["P", "4e", 0.4309, 0.6017, 0.2831]], "relaxed_in": "r²SCAN", "starting_structure": "a calculated one from the Materials Project"}, "values": {"host_band_gap_eV": 1.45, "stable_charges": [0], "transition_levels": [], "formation_energy_with_fermi_level_at_valence_band_top_eV": {"0": 0.13}, "formation_energy_with_fermi_level_in_mid_gap_eV": 0.13, "growth_for_these_energies": {"favours_the_defect": "most", "chemical_potentials_from_elements_at_0_K_eV": {"As": -0.28, "P": -0.27}, "in_equilibrium_with": ["solid SrP₃ from the Materials Project", "solid Sr₃As₄ from the Materials Project"]}}, "ground_state": {"method": "r²SCAN", "program": "our DFT code", "energy_above_hull_meV_per_atom": 0, "magnetic_order": "none"}, "notes_on_the_results": {"notes": ["Charges from +2 to −2 were calculated, in a supercell of 54 atoms whose images lie 9.9 Å apart. There, at one mean-value k-point, away from Γ, VASP relaxed 15 defect structures with PBEsol, and then, with r²SCAN, the best at each charge that the defect held. A relaxation stops, often at its first step in the second functional, once it is predicted to gain under 4 meV more in the first or 8 meV in the second, and that gain is counted. One that runs out of steps may have up to 50 meV left. The size correction (after Kumagai and Oba) uses a static permittivity of 13.2 to 17.2 by axis. Of three sites it is on the one that is lowest at a charge of 0, by 0.00 and 0.10 eV in PBEsol. Its other charges were started only there, and on another site its levels may differ.", "Aligned by the mean electrostatic potential, HSE06's valence-band top lies 0.29 eV below r²SCAN's, and its conduction-band bottom 0.11 eV above r²SCAN's, whose gap is 1.05 eV with the supercell's settings. Unless it is said below, a deep level stays put while those edges move, so its depth changes by that edge's shift.", "The defect is neutral at every Fermi level, with no level in the gap.", "At a charge of 0, it has 2 P at 2.32 to 2.37 Å, where P had 2 P at 2.20 to 2.24 Å.", "The remaining notes are on the crystal's structure and ground state.", "At its size, the gap in r²SCAN is typically 20 to 40% too narrow, by our tests, and can be under half the real one."]}, "run_times": {"this_property": ["Our DFT code, r²SCAN single point (18 atoms, 20 k-points): 11 s on 4 vCPUs (AMD EPYC).", "Our DFT code, HSE06 single point with band energies (18 atoms, 40 k-points, bands at 5 k-points): 1.8 min on 32 vCPUs (AMD EPYC).", "Our DFT code, r²SCAN single point with band energies (18 atoms, 48 k-points, bands at 4 k-points): 16 s on 4 vCPUs (AMD EPYC).", "Our DFT code, r²SCAN DFPT Γ-point phonons, permittivity and Born charges with their ground state (18 atoms, 60 k-points, further k-points of its own for the field's response): 1.9 min on 16 vCPUs (AMD EPYC).", "pydefect, finite-size charge corrections, 12 runs: 2 to 3 s each on 4 vCPUs (Intel Xeon), summing to 26 s.", "Its runs, timed or not, include those on the perfect crystal, and any on an element, but not those behind its hull of competing phases."]}}